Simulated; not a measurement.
{"material": "amorphous SiO₂/largely crystalline HfO₂ with an oxide layer of Po", "family": "dipole layers between amorphous silica and largely crystalline hafnia", "design": {"dopant": "Po", "codopant": null, "share": 50}, "added_cations_1e14_per_cm2": {"Po": 7.26}, "method": "Learned potentials made this structure. NEP89 quenched the two films, and PET-MAD relaxed them, and then, with every mass set to 25 u, melted the middle of the stack at 5000 K, held it at 3200 K for 4.5 ps, cooled it to 1400 K in 9 ps and then to 100 K, and relaxed it. r²SCAN at 500 eV (PAW, Γ point, dipole correction) then relaxed it for up to 12 steps, towards 0.12 eV/Å. Atoms tagged 0 stayed where the potentials put them, and those tagged 2 moved as one body. The undoped stacks' and crystalline oxides' values were calculated beforehand in the DFT code, with the same PAW files. A threshold shift is the vacuum step of a blank, which is the same stack with a layer of HfO₂, less this stack's.", "check_against_measurements": "This method missed its check: for six elements, differences between mean shifts were 0.32 V off, where 0.25 was allowed and predicting no change gives 0.44. That supports a large change's direction, and not its size. The other quantities are unchecked. No measured shift was compared for Po.", "limits": "There is no silicon channel, gate metal or fixed charge, and the layer was put at the interface by hand. The potentials have no explicit long-range electrostatics. PET-MAD's energies favour large dipoles more than r²SCAN's do, so it probably exaggerates differences between layers. The slab's free faces can set its gap. The melt's height is fixed by an assumed volume for each oxide, which the added thickness mostly repeats.", "note": "This is one small glass. Its step scatters from glass to glass by 0.6 to 1.2 V, depending on the layer, so only the mean of many is a prediction. A state's shares are as the DFT code divides it among the atoms, and another division would give other shares.", "zero_of_the_shifts": "The blank only adds HfO₂ to HfO₂, which should shift nothing, yet its vacuum step lies 0.26 ± 0.05 V from that of the stack with no layer, for an unknown cause. So the zero of these shifts is unsure by about that much, and those from the blank were mostly more negative than the measured ones.", "threshold_shift_of_all_cells_V": {"mean": -0.785, "standard_error": 0.059, "cells": 126, "mean_from_the_stack_with_no_layer": -0.517}, "r2SCAN": {"vacuum_step_hafnia_less_silica_eV": -0.397, "slab_gap_eV": 2.501, "highest_filled_state_shares": {"Si": 0.0, "O": 0.91, "Hf": 0.04, "Po": 0.06}, "lowest_empty_state_shares": {"Si": 0.02, "O": 0.47, "Hf": 0.0, "Po": 0.51}, "threshold_shift_V": -0.976, "largest_force_left_eV_per_angstrom": 0.242, "dopants": {"Po": {"effective_coordination_number": 3.99, "oxygen_bond_angstrom": 2.105, "share_of_its_oxygens_on_Si": 0.33, "share_of_its_oxygens_on_Hf": 0.56}}, "Si_O_Si_bridges": 41, "oxygens_on_one_Si": 14, "O_O_bonds": 0}, "structure_from_the_learned_potentials": {"cell_angstrom": [10.5, 10.5, 30.0], "elements": "Si Si Si O Si O Si O O O O Si Si Si Si O O Si O Si Si O O Si O Si O O Si O O Si O Si O Si Si O Si Si Si O O O O O O O O Si O O O O Si O O O O O O O O O O O O O O O O O O Hf Hf O O O O O O O O O Hf O O O O O O O O Hf O O O Hf O Hf O O Hf O Hf Hf Hf O O O Hf O O Hf Hf O O Hf O O Hf Hf O O O Hf Hf O O Hf Hf O Hf O O O O Hf Hf O O Hf O O Po O O O Po O O O Po Po Po O O O Po Po O O O O O O O Po", "tags": "101111000111011101011101101001101000010001110000010101001001000001010111211112112111222122212111221211221122222222112222112121111211212112121221111111111111111111111111", "positions_angstrom": [[3.481, 5.868, 11.36], [4.583, 10.281, 6.345], [7.191, 6.929, 11.134], [0.833, 0.894, 11.231], [1.39, 7.805, 14.874], [8.377, 3.871, 10.284], [7.96, 3.932, 8.731], [3.571, 0.845, 5.588], [2.392, 4.998, 7.85], [1.888, 1.462, 14.265], [6.101, 6.837, 9.93], [7.558, 1.279, 17.018], [2.43, 1.911, 6.104], [2.448, 0.963, 11.303], [4.469, 3.009, 10.759], [3.033, 0.42, 9.911], [4.439, 0.126, 7.948], [0.809, 5.345, 13.072], [9.932, 1.533, 7.604], [8.486, 4.435, 11.799], [10.08, 10.432, 10.948], [4.27, 6.947, 12.228], [4.771, 2.489, 9.126], [2.488, 10.495, 14.02], [4.437, 4.59, 10.973], [3.667, 1.329, 8.75], [3.151, 6.487, 9.905], [2.744, 3.464, 5.676], [8.448, 7.494, 6.902], [7.125, 0.516, 13.879], [2.955, 7.325, 14.948], [3.612, 7.319, 6.632], [2.092, 5.415, 12.087], [7.721, 10.218, 6.164], [0.664, 5.128, 5.984], [2.115, 6.365, 8.681], [6.062, 6.389, 8.371], [9.162, 10.37, 12.278], [2.249, 4.91, 6.225], [8.604, 1.15, 8.457], [9.87, 1.815, 6.0], [2.992, 2.498, 11.283], [10.483, 9.012, 10.296], [8.71, 7.112, 10.556], [9.361, 3.34, 5.662], [0.924, 1.578, 5.535], [7.606, 2.42, 8.272], [9.434, 7.773, 8.18], [8.337, 8.736, 5.862], [9.973, 7.588, 9.66], [4.711, 6.505, 7.511], [5.553, 2.313, 11.732], [7.852, 10.403, 7.776], [4.546, 5.04, 20.922], [9.651, 4.77, 6.406], [9.295, 4.494, 7.979], [0.675, 6.522, 9.457], [6.132, 10.405, 5.819], [3.072, 6.178, 5.576], [9.932, 4.998, 12.224], [4.128, 8.732, 6.046], [7.008, 7.414, 7.596], [8.808, 6.131, 6.072], [6.715, 4.896, 8.36], [2.352, 7.602, 7.642], [5.552, 6.393, 14.67], [8.712, 0.802, 5.42], [5.187, 8.72, 17.141], [2.51, 1.845, 7.732], [9.044, 0.783, 9.961], [7.313, 5.531, 11.978], [8.977, 4.938, 15.406], [8.682, 1.583, 24.506], [3.142, 6.825, 20.383], [8.796, 10.456, 20.392], [0.616, 8.002, 16.289], [5.958, 1.033, 17.244], [8.651, 3.334, 22.552], [8.187, 3.056, 12.692], [9.84, 1.582, 20.998], [0.997, 8.569, 24.58], [4.542, 8.538, 20.872], [2.114, 5.044, 20.346], [9.435, 8.561, 20.938], [4.806, 5.071, 23.036], [8.685, 8.575, 24.516], [8.649, 10.322, 22.56], [2.117, 6.852, 18.521], [5.926, 3.324, 22.74], [3.436, 1.575, 24.518], [8.654, 6.833, 22.55], [4.517, 1.543, 20.959], [0.681, 6.827, 22.75], [6.021, 1.36, 19.438], [7.147, 7.103, 19.179], [7.318, 8.251, 14.794], [3.437, 8.566, 24.506], [7.395, 6.824, 24.132], [6.984, 9.904, 19.682], [10.062, 5.079, 23.037], [2.086, 1.407, 20.202], [0.441, 2.799, 16.395], [7.39, 3.329, 24.132], [3.402, 6.804, 22.558], [8.767, 6.652, 20.381], [3.136, 10.206, 20.504], [10.062, 8.574, 23.049], [3.396, 10.328, 22.561], [3.397, 3.315, 22.552], [3.435, 5.062, 24.512], [10.062, 1.576, 23.044], [0.995, 1.577, 24.574], [0.992, 5.077, 24.57], [7.393, 10.326, 24.14], [5.658, 8.501, 19.012], [2.066, 4.93, 16.56], [0.674, 3.326, 22.754], [2.146, 10.322, 24.149], [6.246, 8.572, 24.564], [0.675, 10.324, 22.766], [8.73, 3.297, 20.387], [6.022, 5.148, 19.343], [6.241, 5.075, 24.561], [2.369, 3.323, 18.603], [8.682, 5.083, 24.503], [3.448, 3.306, 20.374], [4.065, 10.447, 16.907], [7.316, 1.826, 20.845], [10.272, 10.181, 18.943], [2.145, 6.818, 24.143], [0.858, 8.475, 18.298], [1.961, 8.598, 20.3], [4.805, 1.576, 23.042], [9.889, 5.043, 20.91], [6.243, 1.582, 24.565], [9.879, 7.054, 18.705], [8.218, 4.72, 18.555], [4.813, 8.57, 23.039], [2.374, 3.07, 15.463], [5.921, 10.325, 22.755], [8.345, 10.45, 16.467], [2.146, 3.322, 24.141], [5.927, 6.821, 22.741], [4.634, 6.674, 19.04], [1.068, 4.982, 18.433], [7.342, 4.961, 20.794], [6.155, 5.283, 17.172], [4.515, 10.404, 19.047], [4.056, 5.907, 16.123], [2.333, 9.813, 17.806], [3.161, 1.743, 16.706], [10.318, 3.058, 19.055], [8.634, 9.681, 14.577], [9.542, 3.058, 14.96], [5.306, 8.069, 13.647], [8.02, 1.611, 18.546], [1.373, 9.287, 14.141], [3.754, 10.098, 14.945], [1.02, 1.543, 18.384], [7.338, 1.282, 12.002], [0.611, 6.767, 13.858], [3.938, 4.232, 15.002], [3.017, 0.004, 12.463], [6.792, 8.139, 12.122], [0.953, 4.096, 14.096], [5.175, 3.269, 19.154], [7.86, 2.536, 16.06], [8.057, 5.979, 16.975]]}, "structure_after_r2SCAN": {"cell_angstrom": [10.5, 10.5, 30.0], "elements": "Si Si Si O Si O Si O O O O Si Si Si Si O O Si O Si Si O O Si O Si O O Si O O Si O Si O Si Si O Si Si Si O O O O O O O O Si O O O O Si O O O O O O O O O O O O O O O O O O Hf Hf O O O O O O O O O Hf O O O O O O O O Hf O O O Hf O Hf O O Hf O Hf Hf Hf O O O Hf O O Hf Hf O O Hf O O Hf Hf O O O Hf Hf O O Hf Hf O Hf O O O O Hf Hf O O Hf O O Po O O O Po O O O Po Po Po O O O Po Po O O O O O O O Po", "tags": "101111000111011101011101101001101000010001110000010101001001000001010111211112112111222122212111221211221122222222112222112121111211212112121221111111111111111111111111", "positions_angstrom": [[3.461, 5.809, 11.35], [4.583, 10.281, 6.345], [7.203, 6.876, 11.171], [0.84, 0.865, 11.222], [1.428, 7.648, 14.878], [8.404, 3.834, 10.271], [7.96, 3.932, 8.731], [3.571, 0.845, 5.588], [2.392, 4.998, 7.85], [1.903, 1.323, 14.223], [6.125, 6.824, 9.942], [7.409, 1.392, 16.947], [2.43, 1.911, 6.104], [2.455, 0.9, 11.313], [4.475, 2.973, 10.766], [3.042, 0.405, 9.902], [4.439, 0.126, 7.948], [0.846, 5.216, 13.081], [9.932, 1.533, 7.604], [8.507, 4.35, 11.797], [10.071, 10.42, 10.956], [4.224, 6.866, 12.262], [4.771, 2.489, 9.126], [2.49, 10.351, 13.995], [4.432, 4.555, 10.944], [3.667, 1.329, 8.75], [3.142, 6.476, 9.91], [2.744, 3.464, 5.676], [8.448, 7.494, 6.902], [7.089, 0.545, 13.86], [2.984, 7.16, 14.973], [3.612, 7.319, 6.632], [2.084, 5.288, 12.043], [7.721, 10.218, 6.164], [0.664, 5.128, 5.984], [2.115, 6.365, 8.681], [6.062, 6.389, 8.371], [9.151, 10.364, 12.279], [2.249, 4.91, 6.225], [8.604, 1.15, 8.457], [9.87, 1.815, 6.0], [3.029, 2.426, 11.335], [10.467, 9.003, 10.292], [8.719, 7.086, 10.574], [9.361, 3.34, 5.662], [0.924, 1.578, 5.535], [7.606, 2.42, 8.272], [9.434, 7.773, 8.18], [8.337, 8.736, 5.862], [9.965, 7.577, 9.664], [4.711, 6.505, 7.511], [5.594, 2.306, 11.713], [7.852, 10.403, 7.776], [4.48, 4.665, 20.9], [9.651, 4.77, 6.406], [9.295, 4.494, 7.979], [0.67, 6.517, 9.45], [6.132, 10.405, 5.819], [3.072, 6.178, 5.576], [9.944, 4.891, 12.262], [4.128, 8.732, 6.046], [7.008, 7.414, 7.596], [8.808, 6.131, 6.072], [6.715, 4.896, 8.36], [2.352, 7.602, 7.642], [5.613, 6.233, 14.707], [8.712, 0.802, 5.42], [5.045, 8.362, 17.11], [2.51, 1.845, 7.732], [9.037, 0.777, 9.962], [7.341, 5.451, 11.974], [9.266, 4.999, 15.738], [8.611, 1.146, 24.495], [3.056, 6.447, 20.388], [8.735, 9.988, 20.425], [0.618, 7.786, 16.279], [5.898, 0.797, 17.142], [8.581, 2.897, 22.541], [8.226, 2.953, 12.653], [9.786, 1.132, 20.967], [0.926, 8.132, 24.569], [4.492, 8.169, 20.84], [2.051, 4.658, 20.341], [9.394, 8.101, 20.905], [4.735, 4.634, 23.025], [8.614, 8.138, 24.505], [8.578, 9.885, 22.549], [1.94, 6.498, 18.593], [5.855, 2.887, 22.729], [3.365, 1.138, 24.507], [8.584, 6.396, 22.54], [4.464, 1.148, 20.937], [0.611, 6.39, 22.74], [5.971, 1.014, 19.423], [7.022, 6.784, 19.276], [7.149, 8.41, 14.992], [3.366, 8.129, 24.495], [7.325, 6.387, 24.122], [7.014, 9.581, 19.414], [9.991, 4.642, 23.026], [2.006, 1.002, 20.162], [0.393, 2.579, 16.4], [7.319, 2.892, 24.121], [3.332, 6.368, 22.547], [8.686, 6.181, 20.372], [3.097, 9.852, 20.504], [9.991, 8.137, 23.038], [3.325, 9.891, 22.55], [3.326, 2.878, 22.542], [3.364, 4.625, 24.501], [9.992, 1.14, 23.034], [0.924, 1.14, 24.564], [0.922, 4.64, 24.559], [7.322, 9.889, 24.129], [5.559, 8.174, 18.988], [2.123, 4.629, 16.684], [0.603, 2.89, 22.743], [2.076, 9.885, 24.139], [6.176, 8.135, 24.553], [0.604, 9.887, 22.755], [8.652, 2.833, 20.364], [5.936, 4.788, 19.314], [6.17, 4.638, 24.551], [2.281, 2.936, 18.629], [8.612, 4.646, 24.492], [3.377, 2.931, 20.371], [4.016, 10.191, 16.895], [7.295, 1.261, 20.845], [10.169, 9.843, 18.9], [2.074, 6.382, 24.132], [0.806, 8.166, 18.299], [1.908, 8.269, 20.293], [4.734, 1.139, 23.031], [9.832, 4.62, 20.871], [6.172, 1.145, 24.554], [9.682, 6.778, 18.545], [8.233, 4.624, 18.571], [4.742, 8.133, 23.029], [2.38, 2.88, 15.498], [5.85, 9.888, 22.745], [8.45, 10.719, 16.384], [2.075, 2.886, 24.13], [5.857, 6.384, 22.73], [4.513, 6.316, 19.003], [1.002, 4.584, 18.454], [7.263, 4.496, 20.757], [6.109, 5.077, 17.201], [4.48, 10.064, 19.009], [4.155, 5.675, 16.151], [2.263, 9.531, 17.802], [3.07, 1.444, 16.691], [10.225, 2.673, 19.04], [8.529, 9.709, 14.616], [9.506, 3.134, 15.079], [5.245, 7.905, 13.722], [7.749, 1.781, 18.497], [1.38, 9.152, 14.176], [3.78, 9.933, 14.889], [0.941, 1.168, 18.373], [7.327, 1.24, 11.983], [0.648, 6.649, 13.828], [3.996, 3.978, 15.048], [2.994, -0.138, 12.424], [6.793, 8.016, 12.238], [1.002, 3.988, 14.123], [5.083, 2.912, 19.141], [7.682, 2.672, 15.999], [8.045, 5.985, 17.127]]}, "run_times": ["melt and quench of 2 cells with the learned potential PET-MAD, 64 runs (168 atoms): 2,073 to 5,626 s each on 4 vCPUs (AMD EPYC, Intel Xeon).", "r²SCAN relaxation, 128 runs (168 atoms): 518 to 2,267 s each on 16 vCPUs (AMD EPYC, Intel Xeon).", "HSE06 single point, 4 runs (168 atoms): 678 to 897 s each on 16 vCPUs (AMD EPYC)."]}